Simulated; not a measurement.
{"formula": "RbAu(SO4)2", "space_group": "P-1", "property": "refractive index and optical absorption", "method": {"name": "r²SCAN by independent particles, moved to HSE06's gap, without excitons, local fields, phonons or spin–orbit coupling", "program": "dft", "known_error": "In our tests on 54 crystals with direct gaps over 1.2 eV, it missed the refractive index measured below the gap by 3% on average, while Abbe numbers were about a quarter too high, and absorption near the edge was often only half the measured."}, "notes": ["Local fields, which are strong in a molecule or a molecular ion, would lower the index most along its bonds, and can halve the birefringence. If p, d or f levels of Au form a band edge, spin–orbit coupling mixes them, which can brighten a weak or forbidden transition, though not one that parity forbids, and can shrink the spread between polarisations.", "If this gap lies between the filled and the empty d levels of Au, excitations within that shell can absorb light far below it.", "The onsets share the error of HSE06's gap. In our one test on a compound with trivalent Cu, Ag or Au, the mixed-valent AgO, HSE06's gap was a few tenths of an eV narrower than the measured one, though it often overstates other metals' gaps between d levels.", "Coordinates of k are in the reciprocal axes of the conventional cell.", "The remaining notes are on the crystal's structure and ground state.", "In our tests on compounds of Rh, Ir, Pd, Pt or Au with oxygen or a halogen, the gap in r²SCAN was typically 30 to 50% narrower than HSE06's, which may itself be too wide."], "caution": "Some of these results are doubtful; see the notes after them.", "structure": {"cell": {"a": 4.221, "b": 5.041, "c": 8.89, "alpha": 78.09, "beta": 89.04, "gamma": 74.19}, "sites": [["Rb", "1a", 0, 0, 0], ["Au", "1g", 0, 0.5, 0.5], ["S", "2i", 0.456, 0.614, 0.7363], ["O", "2i", 0.2162, 0.7369, 0.5951], ["O", "2i", 0.2474, 0.6015, 0.313], ["O", "2i", 0.3226, 0.4498, 0.8604], ["O", "2i", 0.4558, 0.1469, 0.2309]], "relaxed_in": "r²SCAN", "starting_structure": "a measured one from the Crystallography Open Database"}, "values": {"refractive_index_at_long_wavelengths": 1.83, "electronic_permittivity": 3.36, "refractive_index_at_589_nm": 1.9, "refractive_index_at_589_nm_by_polarisation": {"at 47° from b": 1.61, "at 40° from a": 2.01, "at 40° from c": 2.05}, "birefringence_at_long_wavelengths": 0.349, "birefringence_at_589_nm": 0.439, "abbe_number": 14, "onset_of_direct_absorption_at_1_per_μm_eV": 3.79, "onset_above_band_gap_eV": 0.35, "onset_of_direct_absorption_at_10_per_μm_eV": 3.95, "direct_absorption_at_589_nm_per_μm": 0, "efficiency_of_an_ideal_solar_cell_0.5_μm_thick_by_direct_absorption_percent": 0.4}, "ground_state": {"method": "r²SCAN", "program": "dft", "energy_above_hull_meV_per_atom": 0, "magnetic_order": "none"}, "notes_on_the_results": {"notes": ["Every transition is moved up by 1.24 eV, which makes the least direct gap 3.61 eV, as in HSE06. The band gap in HSE06 is 3.45 eV, and without phonons nothing is absorbed between the two.", "The transition across r²SCAN's least direct gap, at the zone-boundary point k = (0.5, 0.5, 0), is forbidden or nearly so: its Kane energy 2|p|²/m is under 0.01 eV. No transition at that point up to 3.0 eV higher has a mean Kane energy of 1 eV.", "Some polarisation reaches 1 per μm at 3.70 eV, and at 6.88 eV all of them do, a spread of 3.18 eV. The first polarisation lies at 15° from c and the last at 47° from b, 80° apart. In between, the strongest absorption falls back to 0.03 per μm, at 5.05 eV.", "Up to 11 eV, the mean ε₂, smoothed, has peaks of 8.7 at 4.3 eV, 2.5 at 5.9 eV and 1.3 at 6.9 eV.", "Spin–orbit coupling, which is left out, widens the least direct gap by 0.07 eV, and may move the onsets by as much.", "In hindsight, the test on AgO probably shows no error of HSE06's."]}, "run_times": {"this_property": ["HSE06 single point with band energies (12 atoms, 64 k-points, bands at 1 k-point): 19 s on 16 vCPUs (AMD EPYC).", "r²SCAN single point with independent-particle optics, 2 runs (12 atoms, 100 k-points): 16 s (1 k-point for the optics, 18 empty bands) and 3.7 min (38 empty bands) on 4 vCPUs (AMD EPYC).", "Together these used 21 vCPU-minutes."]}}